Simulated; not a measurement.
{"series": "Wet etching by H₂O₂, as an oxidant, with 3 further water molecules: Si–GeH₃, with H or F on the centre", "what_changes": "the number of F groups on the centre", "about": "These values are gathered from the members' own records, and the series may have further members that aren't given here. A pair of members is compared in the methods that have both. The methods disagree on it if two put it in opposite orders, each by more than any stated margin, and it's otherwise too close to tell if one is within that margin. Signs are counted likewise. A percentage is null where the mean size is within the margin. Agreement between methods doesn't show that they're right.", "quantities": [{"quantity": "the free energy of the whole reaction with the neutral reagent, between separate molecules with no explicit water at 25 °C, in kJ/mol", "methods_and_checks": ["Each cluster is a free molecule, whose name gives the bond that breaks after a dash, or as atoms 1 and 2 of its SMILES, and one step's rate isn't a film's etch rate. The functionals' values are def2-TZVPD single points by PySCF 2.15.1, in SMD water unless another continuum is named, on B3LYP-D4's structures, which a learned potential proposed, and with B3LYP-D4's vibrations. Any CCSD(T) is Psi4 1.11's DLPNO, with MP2's correction to the basis limit and ωB97M-V's solvation. The separate reactants are the cluster alone, and the etchant with its waters, each at 1 mol/L but for water, which is pure.", "Against eight measured equilibria, ωB97M-V's net reactions are 28 kJ/mol (109%) too favourable for the four in which HF replaces a borate's OH, and 6 (47%) off on average for the rest."], "members": [{"member": "SiH₃–GeH₃", "ωB97M-V": -427.3, "PBE0-D3(BJ)": -405.8, "r²SCAN-D4": -416.5, "LC-ωPBE-D3(BJ)": -420.4, "CCSD(T)": -434.1, "ωB97M-V in C-PCM": -424.4}, {"member": "SiH₂F–GeH₃", "ωB97M-V": -464.9, "PBE0-D3(BJ)": -443.7, "r²SCAN-D4": -455.1, "LC-ωPBE-D3(BJ)": -457.7, "CCSD(T)": -472.1, "ωB97M-V in C-PCM": -462.4}, {"member": "SiHF₂–GeH₃", "ωB97M-V": -479.9, "PBE0-D3(BJ)": -459.5, "r²SCAN-D4": -471.6, "LC-ωPBE-D3(BJ)": -472.8, "CCSD(T)": -488.0, "ωB97M-V in C-PCM": -478.1}, {"member": "SiF₃–GeH₃", "ωB97M-V": -467.9, "PBE0-D3(BJ)": -449.4, "r²SCAN-D4": -462.0, "LC-ωPBE-D3(BJ)": -461.7, "CCSD(T)": -478.6, "ωB97M-V in C-PCM": -467.4}], "agreement": {"margin": 4.0, "all methods": {"on_each_member's_sign": {"agree": 4, "disagree": 0}, "on_each_pair's_order": {"agree": 5, "disagree": 0, "too_close_to_tell": 1}}, "PBE0-D3(BJ) against ωB97M-V": {"on_each_member's_sign": {"agree": 4, "disagree": 0}, "on_each_pair's_order": {"agree": 5, "disagree": 0, "too_close_to_tell": 1}, "mean_difference": 20.4, "mean_absolute_difference_as_percent_of_the_mean_size": 4.4, "mean_absolute_difference_in_changes_between_members_as_percent_of_their_mean_size": 6.1}, "r²SCAN-D4 against ωB97M-V": {"on_each_member's_sign": {"agree": 4, "disagree": 0}, "on_each_pair's_order": {"agree": 5, "disagree": 0, "too_close_to_tell": 1}, "mean_difference": 8.7, "mean_absolute_difference_as_percent_of_the_mean_size": 1.9, "mean_absolute_difference_in_changes_between_members_as_percent_of_their_mean_size": 10.1}, "LC-ωPBE-D3(BJ) against ωB97M-V": {"on_each_member's_sign": {"agree": 4, "disagree": 0}, "on_each_pair's_order": {"agree": 5, "disagree": 0, "too_close_to_tell": 1}, "mean_difference": 6.85, "mean_absolute_difference_as_percent_of_the_mean_size": 1.5, "mean_absolute_difference_in_changes_between_members_as_percent_of_their_mean_size": 2.0}, "CCSD(T) against ωB97M-V": {"on_each_member's_sign": {"agree": 4, "disagree": 0}, "on_each_pair's_order": {"agree": 5, "disagree": 0, "too_close_to_tell": 1}, "mean_difference": -8.2, "mean_absolute_difference_as_percent_of_the_mean_size": 1.8, "mean_absolute_difference_in_changes_between_members_as_percent_of_their_mean_size": 7.8}, "ωB97M-V in C-PCM against ωB97M-V": {"on_each_member's_sign": {"agree": 4, "disagree": 0}, "on_each_pair's_order": {"agree": 5, "disagree": 0, "too_close_to_tell": 1}, "mean_difference": 1.92, "mean_absolute_difference_as_percent_of_the_mean_size": 0.4, "mean_absolute_difference_in_changes_between_members_as_percent_of_their_mean_size": 4.9}}}, {"quantity": "the free-energy barrier at 25 °C, in kJ/mol, as the largest rise from the separate reactants, their complex or an intermediate", "methods_and_checks": ["Each cluster is a free molecule, whose name gives the bond that breaks after a dash, or as atoms 1 and 2 of its SMILES, and one step's rate isn't a film's etch rate. The functionals' values are def2-TZVPD single points by PySCF 2.15.1, in SMD water unless another continuum is named, on B3LYP-D4's structures, which a learned potential proposed, and with B3LYP-D4's vibrations. Any CCSD(T) is Psi4 1.11's DLPNO, with MP2's correction to the basis limit and ωB97M-V's solvation. The separate reactants are the cluster alone, and the etchant with its waters, each at 1 mol/L but for water, which is pure. Every method's barrier is along the path whose top is the lowest found by ωB97M-V, though it may start from a minimum beside that path, and every method's highest free energy is on that same path, which needn't be the lowest by the other methods. These calculations missed their check against measurements. ωB97M-V's barriers are 13 kJ/mol (17%) off on average for molecules in water, and order 49 of 53 clearly different pairs rightly, but its differences are about as far off as the measured ones are large. Against films' etch rates it's 27 kJ/mol (30%) off for Si, Ge and their compounds, and 44 (54%) too low for metals' oxides. It orders only 24 of 35 clear pairs of films rightly, and wrongly makes nitride faster than silica in dilute HF, and Ge slower than Si in H₂O₂.", "In our oxidations by peroxides, ωB97M-V is on average 14 kJ/mol (about 12% of the barrier) above CCSD(T) at 100 highest saddles whose O–O is over 1.7 Å, by up to 49, but on average level with it at 292 shorter ones. So a barrier with a long O–O is probably too high, and its choice between two mechanisms with unlike O–O lengths is unreliable.", "The products' complex is the lowest oxidised form that was found, which may lie further steps beyond the last saddle."], "members": [{"member": "SiH₂F–GeH₃", "note": "Oxidation in several steps.", "ωB97M-V": 85.7, "PBE0-D3(BJ)": 67.2, "r²SCAN-D4": 32.7, "LC-ωPBE-D3(BJ)": 102.7, "CCSD(T)": 84.6, "ωB97M-V in C-PCM": 90.6}, {"member": "SiHF₂–GeH₃", "note": "Oxidation in several steps.", "ωB97M-V": 62.1, "PBE0-D3(BJ)": 47.5, "r²SCAN-D4": 24.9, "LC-ωPBE-D3(BJ)": 78.1, "ωB97M-V in C-PCM": 67.7}, {"member": "SiF₃–GeH₃", "note": "Oxidation in several steps.", "ωB97M-V": 62.1, "PBE0-D3(BJ)": 46.5, "r²SCAN-D4": 25.2, "LC-ωPBE-D3(BJ)": 78.3, "ωB97M-V in C-PCM": 68.3}], "agreement": {"margin": 4.0, "all methods": {"on_each_member's_sign": {"agree": 3, "disagree": 0}, "on_each_pair's_order": {"agree": 2, "disagree": 0, "too_close_to_tell": 1}}, "PBE0-D3(BJ) against ωB97M-V": {"on_each_member's_sign": {"agree": 3, "disagree": 0}, "on_each_pair's_order": {"agree": 2, "disagree": 0, "too_close_to_tell": 1}, "mean_difference": -16.2, "mean_absolute_difference_as_percent_of_the_mean_size": 23.2, "mean_absolute_difference_in_changes_between_members_as_percent_of_their_mean_size": 16.5}, "r²SCAN-D4 against ωB97M-V": {"on_each_member's_sign": {"agree": 3, "disagree": 0}, "on_each_pair's_order": {"agree": 2, "disagree": 0, "too_close_to_tell": 1}, "mean_difference": -42.4, "mean_absolute_difference_as_percent_of_the_mean_size": 60.6, "mean_absolute_difference_in_changes_between_members_as_percent_of_their_mean_size": 68.2}, "LC-ωPBE-D3(BJ) against ωB97M-V": {"on_each_member's_sign": {"agree": 3, "disagree": 0}, "on_each_pair's_order": {"agree": 2, "disagree": 0, "too_close_to_tell": 1}, "mean_difference": 16.4, "mean_absolute_difference_as_percent_of_the_mean_size": 23.4, "mean_absolute_difference_in_changes_between_members_as_percent_of_their_mean_size": 4.2}, "ωB97M-V in C-PCM against ωB97M-V": {"on_each_member's_sign": {"agree": 3, "disagree": 0}, "on_each_pair's_order": {"agree": 2, "disagree": 0, "too_close_to_tell": 1}, "mean_difference": 5.57, "mean_absolute_difference_as_percent_of_the_mean_size": 8.0, "mean_absolute_difference_in_changes_between_members_as_percent_of_their_mean_size": 5.5}}}, {"quantity": "the path's highest free energy above the separate reactants at 25 °C, in kJ/mol", "methods_and_checks": ["Each cluster is a free molecule, whose name gives the bond that breaks after a dash, or as atoms 1 and 2 of its SMILES, and one step's rate isn't a film's etch rate. The functionals' values are def2-TZVPD single points by PySCF 2.15.1, in SMD water unless another continuum is named, on B3LYP-D4's structures, which a learned potential proposed, and with B3LYP-D4's vibrations. Any CCSD(T) is Psi4 1.11's DLPNO, with MP2's correction to the basis limit and ωB97M-V's solvation. The separate reactants are the cluster alone, and the etchant with its waters, each at 1 mol/L but for water, which is pure. Every method's barrier is along the path whose top is the lowest found by ωB97M-V, though it may start from a minimum beside that path, and every method's highest free energy is on that same path, which needn't be the lowest by the other methods. These calculations missed their check against measurements. ωB97M-V's barriers are 13 kJ/mol (17%) off on average for molecules in water, and order 49 of 53 clearly different pairs rightly, but its differences are about as far off as the measured ones are large. Against films' etch rates it's 27 kJ/mol (30%) off for Si, Ge and their compounds, and 44 (54%) too low for metals' oxides. It orders only 24 of 35 clear pairs of films rightly, and wrongly makes nitride faster than silica in dilute HF, and Ge slower than Si in H₂O₂.", "In our oxidations by peroxides, ωB97M-V is on average 14 kJ/mol (about 12% of the barrier) above CCSD(T) at 100 highest saddles whose O–O is over 1.7 Å, by up to 49, but on average level with it at 292 shorter ones. So a barrier with a long O–O is probably too high, and its choice between two mechanisms with unlike O–O lengths is unreliable.", "The products' complex is the lowest oxidised form that was found, which may lie further steps beyond the last saddle."], "members": [{"member": "SiH₂F–GeH₃", "ωB97M-V": 85.7, "PBE0-D3(BJ)": 67.2, "r²SCAN-D4": 32.7, "LC-ωPBE-D3(BJ)": 102.7, "CCSD(T)": 84.6, "ωB97M-V in C-PCM": 90.6}, {"member": "SiHF₂–GeH₃", "ωB97M-V": 62.1, "PBE0-D3(BJ)": 47.5, "r²SCAN-D4": 24.9, "LC-ωPBE-D3(BJ)": 78.1, "ωB97M-V in C-PCM": 67.7}, {"member": "SiF₃–GeH₃", "ωB97M-V": 62.1, "PBE0-D3(BJ)": 46.5, "r²SCAN-D4": 25.2, "LC-ωPBE-D3(BJ)": 78.3, "ωB97M-V in C-PCM": 68.3}], "agreement": {"margin": 4.0, "all methods": {"on_each_member's_sign": {"agree": 3, "disagree": 0}, "on_each_pair's_order": {"agree": 2, "disagree": 0, "too_close_to_tell": 1}}, "PBE0-D3(BJ) against ωB97M-V": {"on_each_member's_sign": {"agree": 3, "disagree": 0}, "on_each_pair's_order": {"agree": 2, "disagree": 0, "too_close_to_tell": 1}, "mean_difference": -16.2, "mean_absolute_difference_as_percent_of_the_mean_size": 23.2, "mean_absolute_difference_in_changes_between_members_as_percent_of_their_mean_size": 16.5}, "r²SCAN-D4 against ωB97M-V": {"on_each_member's_sign": {"agree": 3, "disagree": 0}, "on_each_pair's_order": {"agree": 2, "disagree": 0, "too_close_to_tell": 1}, "mean_difference": -42.4, "mean_absolute_difference_as_percent_of_the_mean_size": 60.6, "mean_absolute_difference_in_changes_between_members_as_percent_of_their_mean_size": 68.2}, "LC-ωPBE-D3(BJ) against ωB97M-V": {"on_each_member's_sign": {"agree": 3, "disagree": 0}, "on_each_pair's_order": {"agree": 2, "disagree": 0, "too_close_to_tell": 1}, "mean_difference": 16.4, "mean_absolute_difference_as_percent_of_the_mean_size": 23.4, "mean_absolute_difference_in_changes_between_members_as_percent_of_their_mean_size": 4.2}, "ωB97M-V in C-PCM against ωB97M-V": {"on_each_member's_sign": {"agree": 3, "disagree": 0}, "on_each_pair's_order": {"agree": 2, "disagree": 0, "too_close_to_tell": 1}, "mean_difference": 5.57, "mean_absolute_difference_as_percent_of_the_mean_size": 8.0, "mean_absolute_difference_in_changes_between_members_as_percent_of_their_mean_size": 5.5}}}]}